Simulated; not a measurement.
{"formula": "TaNi3", "space_group": "I4/mmm", "property": "electric field gradients and quadrupole couplings", "method": {"name": "r²SCAN", "program": "our DFT code", "known_error": "In our tests on 74 crystals, 83 quadrupole couplings of various elements lay typically 10% from the measured ones, and within 25% four times in five, though small ones can be far off."}, "notes": ["The gradients are for atoms at rest. Vzz is the tensor's principal value of largest size. A coupling is the size of eQVzz/h, for the isotope's tabulated quadrupole moment Q (Stone, IAEA, INDC(NDS)-0833, 2021). A site's number counts its element's sites in the structure's order.", "Spin–orbit coupling is left out, which can move the gradients at and beside Ta. In our tests it moved some heavy elements' by next to nothing, and Bi's in Bi₂Se₃ by over half."], "caution": "Some of these results are doubtful; see the notes after them.", "values": {"sites": {"Ta": {"Vzz_1e21_V_per_m2": -0.97, "asymmetry": 0.0, "isotope": "181Ta", "quadrupole_coupling_size_MHz": 74.1, "highest_NQR_line_MHz": 15.9}, "Ni1": {"Vzz_1e21_V_per_m2": -5.85, "asymmetry": 0.0, "Vzz_axis": "along c", "isotope": "61Ni", "quadrupole_coupling_size_MHz": 22.9, "highest_NQR_line_MHz": 11.5}, "Ni2": {"Vzz_1e21_V_per_m2": -0.49, "asymmetry": 0.0, "Vzz_axis": "along c", "isotope": "61Ni", "quadrupole_coupling_size_MHz": 1.91, "highest_NQR_line_MHz": 0.955}}}, "structure": {"cell": {"a": 3.599, "c": 7.416}, "sites": [["Ta", "2a", 0, 0, 0], ["Ni", "2b", 0, 0, 0.5], ["Ni", "4d", 0, 0.5, 0.25]], "relaxed_in": "r²SCAN", "starting_structure": "a measured one from the Crystallography Open Database"}, "ground_state": {"method": "r²SCAN", "program": "our DFT code", "energy_above_hull_meV_per_atom": 0, "magnetic_order": "none"}, "notes_on_the_results": {"notes": ["By Löwdin's projections, Ni1's d orbitals hold 8.84 electrons, and dxy + dx²−y² − (dxz + dyz)/2 − dz² is −0.11, with z along the axis of Vzz; Ni2's d orbitals hold 8.82 electrons, and dxy + dx²−y² − (dxz + dyz)/2 − dz² is +0.01, with z along the axis of Vzz. These counts move charge from anions to cations, so they compare only between sites with like neighbours, and to about 0.03 electron. A positive imbalance makes Vzz more positive, but uneven p orbitals, which aren't counted, often outweigh it.", "The gradient at Ni1 and Ni2 is less sure than the known error says. In our repeats of gradients over 0.3 × 10²¹ V/m² that passed our other checks, our DFT code's and VASP's sizes differed by over a quarter at 17 of 48 sites of Ni and 12 of 44 of Ir, against 4% of all others.", "At Ta, a coarser mesh of k-points may change the gradient by up to a quarter, or by 0.04 × 10²¹ V/m² where it is small."]}, "run_times": {"this_property": ["Our DFT code, r²SCAN single point with electric field gradients (4 atoms, 21,296 k-points): 17 s on 16 vCPUs (AMD EPYC).", "Our DFT code, r²SCAN single point with electric field gradients (4 atoms, 8,192 k-points): 37 s on 4 vCPUs (Intel Xeon).", "Our DFT code, r²SCAN single point (4 atoms, 4,500 k-points): 24 s on 4 vCPUs (Intel Xeon).", "Together these used 8.6 vCPU-minutes."]}}